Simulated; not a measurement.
{"formula": "K2PtTeSe", "space_group": "Imm2", "property": "band gap", "method": {"name": "HSE06, without phonons or spin–orbit coupling, but for the values that name the coupling", "program": "dft", "known_error": "In our tests on nine compounds of Pd, Pt or Ir without moments, none an oxide, fluoride or chloride, HSE06 missed the measured gap by 0.3 eV on average, either way."}, "notes": ["HSE06's band edges were sought on its k-mesh, at points where the ground state's bands lie at or near their edges, and where its own levels pointed to a narrower gap. So a place that symmetry doesn't fix is usually taken from those bands, and is only rough.", "The change that spin–orbit coupling makes to the gap is from HSE06 made self-consistent with it.", "Coordinates of k are in the reciprocal axes of the conventional cell."], "structure": {"cell": {"a": 3.855, "b": 9.932, "c": 7.599}, "sites": [["K", "4d", 0, 0.2007, 0], ["Pt", "2a", 0, 0, 0.4747], ["Te", "2b", 0, 0.5, 0.2081], ["Se", "2b", 0, 0.5, 0.7613]], "relaxed_in": "r²SCAN+rVV10", "starting_structure": "a calculated one from the Open Quantum Materials Database"}, "values": {"band_gap_eV": 1.8, "gap_type": "indirect", "valence_top_at": "zone-boundary point k = (0, 1, 0)", "conduction_bottom_at": "near k = (0.26, 0.01, 0.5)", "least_direct_gap_eV": 2.38, "least_direct_gap_at": "near k = (0.23, 0, 0.5)", "band_gap_with_spin_orbit_eV": 1.74, "least_direct_gap_with_spin_orbit_eV": 2.2}, "ground_state": {"method": "r²SCAN+rVV10", "program": "dft", "energy_above_hull_meV_per_atom": 17, "band_gap_eV": 1.09, "band_gap_with_spin_orbit_eV": 1.02, "magnetic_order": "none"}, "run_times": {"this_property": ["HSE06 single point with band energies, 2 runs (5 atoms): 18 s (45 k-points, bands at 3 k-points) and 29 s (135 k-points, bands at 8 k-points) on 16 vCPUs.", "HSE06+SOC single point with band energies (5 atoms, 45 k-points, bands at 3 k-points): 41 s on 16 vCPUs (AMD EPYC).", "Together these used 23 vCPU-minutes."]}}